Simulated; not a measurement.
{"formula": "NbRhSi", "space_group": "Pnma", "property": "Seebeck coefficient against doping and temperature", "of": {"carriers": "electrons"}, "method": {"name": "Boltzmann equation at a constant relaxation time, on HSE06's bands with spin–orbit coupling, as our own script fitted them to its levels and r²SCAN's", "program": "The DFT code and BoltzTraP2 26.3.1", "known_error": "In our tests on five undoped semimetals at 300 K, it had the wrong sign in two, and missed the measured coefficients by 8 to 79 μV/K, while it gave another, Fe₂VAl, a false gap of about 1 eV. In later tests with the DFT code on ScAs and WSi₂, whose bands overlap by over 1 eV, it had the right signs, and missed their small coefficients by up to 7 μV/K. Our only test on a doped crystal whose bands overlap by over 0.1 eV in r²SCAN was Cu₃SbSe₄, which is really a semiconductor, and there it missed measured coefficients by up to 370 μV/K."}, "notes": ["BoltzTraP2 interpolated the bands from 776 k-points that symmetry leaves distinct, and misses further points near the edges by about 4 meV.", "Each mass is that of one parabolic band with as many electrons and the same conductivity or Seebeck coefficient. Those are of the electrons alone, and count the undoped crystal's own among them.", "The values without an axis are for grains of all orientations side by side.", "While one sign of carrier conducts, the coefficient depends on how the relaxation time changes with energy, and not on its length. The second set of values has scattering in proportion to the density of states, which in doped crystals missed measurements by more, nearly always falling short, and sometimes had the wrong sign. Among undoped semimetals it had the measured sign in CoSi, NbP, NbAs, TaAs and ScAs, but on r²SCAN's bands not in Fe₂VAl.", "Doping only moves the Fermi level in the static crystal's bands, which is crude at 10²¹ per cm³. Phonon drag and polarons are left out, and whether the crystal can be so doped or so heated isn't calculated."], "caution": "Some of these results are doubtful; see the notes after them.", "structure": {"cell": {"a": 6.413, "b": 3.747, "c": 7.306}, "sites": [["Nb", "4c", 0.025, 0.25, 0.1736], ["Rh", "4c", 0.1444, 0.25, 0.563], ["Si", "4c", 0.2693, 0.25, 0.8758]], "relaxed_in": "r²SCAN", "starting_structure": "a measured one from the Crystallography Open Database"}, "values": {"net_doping_per_cm3": [1e+18, 1e+19, 1e+20, 1e+21], "seebeck_coefficient_microvolt_per_K": {"300 K": [9, 9, 8, -9], "600 K": [9, 9, 8, -10], "900 K": [8, 7, 6, -10]}, "seebeck_coefficient_with_scattering_by_density_of_states_microvolt_per_K": {"300 K": [-2, -2, -4, -11], "600 K": [-12, -12, -12, -8], "900 K": [-15, -15, -14, -4]}, "seebeck_coefficient_by_axis_microvolt_per_K": {"a": {"300 K": [12, 12, 11, -7], "600 K": [15, 15, 13, -7], "900 K": [15, 14, 13, -6]}, "b": {"300 K": [6, 6, 5, -12], "600 K": [4, 4, 2, -16], "900 K": [2, 2, 0, -17]}, "c": {"300 K": [10, 10, 10, -5], "600 K": [10, 10, 10, -3], "900 K": [9, 9, 8, -4]}}, "conductivity_over_relaxation_time_1e18_per_ohm_m_s": {"300 K": [63, 63, 62, 62], "600 K": [65, 65, 65, 65], "900 K": [68, 68, 68, 68]}, "conductivity_over_relaxation_time_by_axis_1e18_per_ohm_m_s": {"a": {"300 K": [55, 55, 54, 52], "600 K": [57, 57, 56, 55], "900 K": [60, 60, 60, 59]}, "b": {"300 K": [81, 81, 80, 84], "600 K": [84, 84, 84, 88], "900 K": [89, 89, 89, 92]}, "c": {"300 K": [54, 53, 53, 50], "600 K": [54, 54, 54, 52], "900 K": [55, 55, 55, 54]}}, "undoped_seebeck_coefficient_microvolt_per_K": {"300 K": 9, "600 K": 9, "900 K": 8}, "undoped_seebeck_coefficient_with_scattering_by_density_of_states_microvolt_per_K": {"300 K": -2, "600 K": -12, "900 K": -15}, "undoped_seebeck_coefficient_by_axis_microvolt_per_K": {"a": {"300 K": 12, "600 K": 15, "900 K": 15}, "b": {"300 K": 6, "600 K": 4, "900 K": 2}, "c": {"300 K": 10, "600 K": 10, "900 K": 9}}, "undoped_conductivity_over_relaxation_time_1e18_per_ohm_m_s": {"300 K": 63, "600 K": 65, "900 K": 68}, "undoped_conductivity_over_relaxation_time_by_axis_1e18_per_ohm_m_s": {"a": {"300 K": 55, "600 K": 57, "900 K": 60}, "b": {"300 K": 81, "600 K": 84, "900 K": 89}, "c": {"300 K": 54, "600 K": 54, "900 K": 55}}, "undoped_carriers_of_each_sign_per_cm3": {"300 K": 5.2e+20, "600 K": 6.1e+20, "900 K": 7.6e+20}, "fermi_level_above_the_conduction_band_bottom_eV": {"300 K": [0.26, 0.26, 0.27, 0.37], "600 K": [0.27, 0.27, 0.28, 0.37], "900 K": [0.27, 0.28, 0.28, 0.37]}, "conductivity_mass_in_electron_masses": {"300 K": [0.43, 0.43, 0.44, 0.57], "600 K": [0.48, 0.48, 0.49, 0.62], "900 K": [0.57, 0.57, 0.58, 0.71]}, "seebeck_mass_in_electron_masses": {"300 K": [0.84, 0.84, 0.85, 0.82], "600 K": [0.83, 0.83, 0.84, 0.83], "900 K": [0.85, 0.85, 0.86, 0.88]}, "highest_power_factor_over_relaxation_time_1e10_W_per_m_K2_s": {"300 K": 0.5, "600 K": 0.64, "900 K": 0.74}, "doping_at_that_power_factor_per_cm3": {"300 K": 1e+21, "600 K": 1e+21, "900 K": 1e+21}, "seebeck_coefficient_at_that_power_factor_microvolt_per_K": {"300 K": -9, "600 K": -10, "900 K": -10}, "overlap_of_these_bands_eV": 0.6}, "ground_state": {"method": "r²SCAN", "program": "dft", "energy_above_hull_meV_per_atom": 0, "magnetic_order": "none"}, "notes_on_the_results": {"notes": ["The bands are r²SCAN's, corrected by a fit to HSE06's own levels at 66 k-points. Near the edges the fit misses a point that is left out of it by about 23 meV, on average.", "The bands have an overlap of 0.60 eV, against an overlap of 0.46 eV in r²SCAN with spin–orbit coupling. A narrow gap or an overlap can change much with the method, and these results with it.", "Within 0.3 eV of their bottom, the conduction bands have minima at a point near k = (0.23, 0, 0.33) (4 valleys). Here k is in the reciprocal axes of the conventional cell. Valleys with a barrier of under 15 meV between them count as one.", "If the real crystal has a gap, even HSE06 may leave it too narrow or closed, since the structure was relaxed without one, which can move the bonds that set it.", "The undoped crystal's own electrons and holes change the coefficient by 10 μV/K or more up to 10²¹ per cm³ at 300 K, up to 10²¹ at 600 K and up to 10²¹ at 900 K, and the second set's often at heavier doping and lower temperature too. Those values, of which some even have their sign reversed, hang on the overlap, and on giving electrons and holes the same relaxation time.", "The undoped values hang on the overlap, and the coefficient above all on the assumption that electrons and holes have the same relaxation time. At 300, 600 and 900 K the two sets disagree even in its sign, so the bands alone don't settle it.", "The highest power factor is sought among the dopings of 10¹⁷ to 10²¹ per cm³ that give the coefficient the carriers' own sign, and leave the Fermi level within 0.5 eV of the overlap. At 300, 600 and 900 K it is still rising at one of those limits. At 300, 600 and 900 K its coefficient is under 100 μV/K in size, so the carriers' own conduction of heat would leave a poor thermoelectric."]}, "run_times": {"this_property": ["r²SCAN+SOC single point with band energies, 13 runs (12 atoms, 320 k-points): from 24 s (bands at 12 k-points) to 56 s (bands at 86 k-points) on 16 vCPUs (AMD EPYC), summing to 7.8 min.", "Gaussian-process model of a hybrid's correction to the bands, 5 runs: 2 to 3 s each on 4 vCPUs (Intel Xeon), summing to 14 s.", "HSE06+SOC single point with band energies, 5 runs (12 atoms, 45 k-points, light settings): from 7.5 min (bands at 9 k-points) to 10 min (bands at 12 k-points) on 16 vCPUs (AMD EPYC), summing to 43 min.", "BoltzTraP2, band interpolation and Boltzmann transport (12 atoms, 13 bands, 776 irreducible k-points): 24 s on 4 vCPUs (Intel Xeon).", "BoltzTraP2, band interpolation and search for valleys (12 atoms, 13 bands, 776 irreducible k-points): 19 s on 4 vCPUs (Intel Xeon).", "Together these used 14 vCPU-hours."]}}